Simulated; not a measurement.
{"formula": "BiSb3O9", "space_group": "P2_1/m", "property": "point defect", "of": {"defect": "Si on Sb's site", "site": ["Sb", "4f", 0.4704, 0.0052, 0.6993]}, "method": {"name": "r²SCAN supercell at one k-point, searched from several starting structures in PBEsol, relaxed in VASP, given its energies by single points in our DFT code, corrected for its size, and set against HSE06's band edges", "program": "VASP 6.6.1 for the supercells' structures, with our DFT code for their energies, our DFT code for the band edges and the permittivity, and pydefect 0.10.1 for the correction", "known_error": "Twenty-four acceptors' levels were 0.26 eV from measured ones on average, and mostly too deep, and localised holes were up to 0.8 eV too deep; formation energies were 0.5 eV off for Schottky and Frenkel pairs, nearly all in halides, and a like calculation of neutral oxygen vacancies was 0.8 eV off. All those tests but the oxygen vacancies' had VASP's energies for the supercells, and not our DFT code's. The cells weren't relaxed again in our DFT code, which would usually change the energies only slightly. A capture's relaxation and emission peak are more sensitive to that."}, "notes": ["Only the nearest neighbours are listed, so longer bonds may be left out. In such a compound of Bi, HSE06's gap may be too wide as well as too narrow, and the levels' depths err with it. The edges' error also passes into the formation energies of charged states, and of those with a shallow or localised carrier."], "caution": "Some of these results are doubtful; see the notes after them.", "values": {"host_band_gap_eV": 3.68, "stable_charges": null, "transition_levels": [{"charges": "+2/+1", "above_valence_band_eV": null, "below_conduction_band_eV": null}, {"charges": "+1/0", "above_valence_band_eV": null, "below_conduction_band_eV": null}, {"charges": "0/-1", "above_valence_band_eV": 1.16, "below_conduction_band_eV": 2.52, "kind": "hole localised at the defect"}], "formation_energy_with_fermi_level_at_valence_band_top_eV": {"+2": 1.69, "+1": null, "0": 2.79, "-1": 3.96}, "formation_energy_with_fermi_level_in_mid_gap_eV": 2.11, "growth_for_these_energies": {"chemical_potentials_from_elements_at_0_K_eV": {"Si": -7.39, "Sb": -2.87}, "in_equilibrium_with": ["solid Sb₂O₅", "solid BiSbO₄ from the Materials Project", "solid SiO₂ from the Materials Project", "solid BiSb₃O₈ from our own calculations"]}, "unpaired_electrons": {"+2": 1, "+1": 0, "0": 1, "-1": 0}, "capture_of_a_carrier": {"charge_before": 0, "captures": "electron", "zero_phonon_line_eV": 2.52, "relaxation_energy_eV": 1.11, "mean_phonon_energy_meV": 59, "huang_rhys_factor": 18.8, "classical_barrier_to_nonradiative_capture_eV": 0.45, "emission_peak_if_radiative_eV": 1.41, "emission_width_at_300_K_eV": 0.67}}, "structure": {"cell": {"a": 5.456, "b": 7.516, "c": 8.077, "beta": 93.85}, "sites": [["Bi", "2e", 0.0461, 0.25, 0.4316], ["Sb", "2a", 0, 0, 0], ["Sb", "4f", 0.4704, 0.0052, 0.6993], ["O", "2e", 0.1052, 0.25, 0.9909], ["O", "2e", 0.3519, 0.25, 0.6628], ["O", "2e", 0.4204, 0.25, 0.3072], ["O", "4f", 0.1514, 0.5555, 0.7826], ["O", "4f", 0.272, 0.5352, 0.4717], ["O", "4f", 0.3161, 0.5615, 0.1155]], "relaxed_in": "r²SCAN", "starting_structure": "a calculated one from the Alexandria database"}, "ground_state": {"method": "r²SCAN", "program": "our DFT code", "energy_above_hull_meV_per_atom": 2, "magnetic_order": "none"}, "notes_on_the_results": {"notes": ["Charges from +3 to −1 were calculated, in a supercell of 104 atoms whose images lie 11.0 Å apart. There, at one mean-value k-point, away from Γ, VASP relaxed 17 defect structures with PBEsol, and then, with r²SCAN, the best at each charge that the defect held. A relaxation stops, often at its first step in the second functional, once it is predicted to gain under 4 meV more in the first or 8 meV in the second, and that gain is counted. One that runs out of steps may have up to 50 meV left. The size correction (after Kumagai and Oba) uses a static permittivity of 15 to 25 by axis. Of two sites it is on the one that is lowest at a charge of −1, by 1.14 eV in PBEsol. Its other charges were started only there, and on another site its levels may differ.", "Aligned by the mean electrostatic potential, HSE06's valence-band top lies 0.80 eV below r²SCAN's, and its conduction-band bottom 0.25 eV above r²SCAN's, whose gap is 2.64 eV with the supercell's settings. These values leave out spin–orbit coupling, which narrows the ground state's gap by 0.05 eV. Unless it is said below, a deep level stays put while those edges move, so its depth changes by that edge's shift.", "The formation energies and levels are from single points in our DFT code with r²SCAN, at the same k-point, on the structures that VASP relaxed: the perfect cell's and the defect's at charges of +3, +2, +1, 0 and −1, and also as the trapped hole distorts it. The elements' energies are our DFT code's too, as the chemical potentials are. The structures, the spins, the orbitals that decide which states count and the relaxation that follows a capture are VASP's. So are r²SCAN's own gap and band edges above, and the energy by which the perfect crystal traps a carrier, which therefore compares only roughly with the energies here.", "The charges' crossing (+2/−1) lies 0.75 eV above the valence-band top. At the level (0/−1) the hole is localised on a single O (one with 1 Sb and 1 Si neighbours). Its energy is taken from the orbital that it empties, in the distorted cell with that orbital filled, since r²SCAN would spread it out, and moves with the valence-band top from r²SCAN to HSE06.", "At a charge of −1, it has 6 O at 1.67 to 1.99 Å, where Sb had 6 O at 1.88 to 2.09 Å. At a charge of +2, with one unpaired electron and 82% of the atoms' spin on two O, it has 5 O at 1.65 to 1.88 Å, where Sb had 6 O at 1.88 to 2.09 Å (of which 1 O is now 2.30 Å away), and lies 0.6 Å off the site, and one O atom has moved 1.3 Å off its site, and two O have formed a bond of 1.34 Å. At a charge of 0 the defect has the localised hole. 78% of its orbital is on one O, with 8% on another O nearby. The first O's bond to Si, of 1.67 Å, lengthens by 0.11 Å, and its bond to Sb, of 1.96 Å, lengthens by 0.16 Å.", "At a charge of +1 it or the atoms near it can rearrange, but the best such structure that was found misses being stable by 0.44 eV where it comes nearest: it has 6 O at 1.70 to 1.93 Å, where Sb had 6 O at 1.88 to 2.09 Å, and lies 0.4 Å off the site, and one O atom has moved 0.8 Å towards the defect's site, and two O have formed a bond of 1.54 Å.", "By these energies the crystal can't form from O₂ at 1000 K and 1 bar (−1.10 eV for O), so, of the growths that its competing phases allow, the one that needs the least of that gas is taken, whether or not it is the best. These energies put the crystal 2 meV per atom above its competing phases of other formulas, which is within the functional's error, so it is taken as level with them, which narrows the chemical potentials' range or fixes them.", "At a charge of 0 the defect can capture an electron from the conduction-band bottom, which frees 2.52 eV. The atoms then move, by 2.5 amu^½ Å in mass-weighted distance, and give 1.11 eV to phonons, so the emission peaks at 1.41 eV. Of that relaxation, 0.29 eV is the correction for the cell's size, mostly for the ions' polarisation beyond it. The motion and its forces are only those within the cell. By the forces that set off that motion, the phonons' mean energy is 59 meV, and so the Huang–Rhys factor is 19. That makes the band 0.60 eV wide at half its height in the cold, and 0.67 eV at 300 K. The two states' parabolas cross 0.45 eV up, which is the classical barrier to capture without light. Any error in HSE06's gap passes into these energies. Stiff modes rule the phonons' mean energy, so the Huang–Rhys factor is a lower bound. In our tests in GaN, this method's emission peaks were 0.15 to 0.9 eV too low.", "The closed shell at a charge of +1 came out unstable beside a stable open one, from whose structure it wasn't started. So a lower form or spin of it may have been missed, and its energy and levels aren't settled. By this method a hole also traps itself in the perfect crystal, by 0.86 eV, so no more than the rest of its depth binds it to the defect.", "These numbers aren't settled, and are only for information. The charges that came out stable are +2, 0 and −1. With the Fermi level at the valence-band top, the formation energy came out at 2.69 eV at a charge of +1. Counted from the valence-band top, the runs put the level (+2/0) at 0.55 eV.", "The remaining notes are on the crystal's structure and ground state.", "Without spin–orbit coupling, a wide gap in r²SCAN of an oxide of Bi is typically within about 10% of the measured edge of absorption."]}, "run_times": {"this_property": ["Our DFT code, HSE06 single point with band energies (26 atoms, 36 k-points, bands at 3 k-points): 3.5 min on 16 vCPUs (AMD EPYC).", "Our DFT code, r²SCAN single point with band energies (26 atoms, 72 k-points, bands at 4 k-points): 11 s on 16 vCPUs (AMD EPYC).", "Our DFT code, r²SCAN DFPT Γ-point phonons, permittivity and Born charges with their ground state (26 atoms, 48 k-points, further k-points of its own for the field's response): 89 s on 16 vCPUs (AMD EPYC).", "pydefect, finite-size charge corrections, 27 runs: 2 to 3 s each on 4 vCPUs, summing to 70 s.", "Our DFT code, r²SCAN single point, 7 runs (104 atoms, 1 k-point): from 42 s to 2.2 min (spin-polarised) on 4 vCPUs (Intel Xeon), summing to 11 min.", "Our DFT code, r²SCAN single point with band energies (26 atoms, 72 k-points, bands at 14 k-points): 59 s on 4 vCPUs (Intel Xeon).", "Its runs, timed or not, include those on the perfect crystal, and any on an element, but not those behind its hull of competing phases."]}}